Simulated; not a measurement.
{"formula": "YTa2Al4", "space_group": "I4/mmm", "property": "electric field gradients and quadrupole couplings", "method": {"name": "r²SCAN", "program": "dft", "known_error": "In our tests on 74 crystals, 83 quadrupole couplings of various elements lay typically 10% from the measured ones, and within 25% four times in five, though small ones can be far off."}, "notes": ["The gradients are for atoms at rest. Vzz is the tensor's principal value of largest size. A coupling is the size of eQVzz/h, for the isotope's tabulated quadrupole moment Q (Stone, IAEA, INDC(NDS)-0833, 2021).", "Spin–orbit coupling is left out, which can move the gradients at and beside Ta. In our tests it moved some heavy elements' by next to nothing, and Bi's in Bi₂Se₃ by over half."], "caution": "Some of these results are doubtful; see the notes after them.", "structure": {"cell": {"a": 6.859, "c": 5.459}, "sites": [["Y", "2a", 0, 0, 0], ["Ta", "4d", 0, 0.5, 0.25], ["Al", "8h", 0.306, 0.306, 0]], "relaxed_in": "r²SCAN", "starting_structure": "a calculated one, made by putting other elements into a structure from the Materials Project or the Crystallography Open Database and relaxing it with the learned potential PET-OMat"}, "values": {"sites": {"Y": {"Vzz_1e21_V_per_m2": 2.43, "asymmetry": 0.0}, "Ta": {"Vzz_1e21_V_per_m2": -25.2, "asymmetry": 0.0, "isotope": "181Ta", "quadrupole_coupling_size_MHz": 1929, "highest_NQR_line_MHz": 413}, "Al": {"Vzz_1e21_V_per_m2": -3.05, "asymmetry": 0.31, "Vzz_axis": "at right angles to c", "isotope": "27Al", "quadrupole_coupling_size_MHz": 10.8, "highest_NQR_line_MHz": 3.18}}}, "ground_state": {"method": "r²SCAN", "program": "dft", "energy_above_hull_meV_per_atom": 6, "magnetic_order": "none"}, "notes_on_the_results": {"notes": ["By Löwdin's projections, Al's p orbital along the axis of Vzz holds 0.89 electrons, and the two across it 0.74 each on average. These counts move charge from anions to cations, so they compare only between sites with like neighbours, and to about 0.03 electron. In our tests an imbalance of under 0.2 electron followed the gradient poorly.", "At Y and Ta, a coarser mesh of k-points may change the gradient by up to a quarter, or by 0.04 × 10²¹ V/m² where it is small."]}, "run_times": {"this_property": ["r²SCAN single point with electric field gradients (7 atoms, 15×15×15 k-mesh): 8 s on 16 vCPUs (AMD EPYC).", "r²SCAN single point with electric field gradients (7 atoms, 1,536 k-points): 12 s on 4 vCPUs (AMD EPYC).", "r²SCAN single point (7 atoms, 9×9×9 k-mesh): 9 s on 4 vCPUs (AMD EPYC).", "Together these used 3.5 vCPU-minutes."]}}